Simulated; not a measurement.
{"formula": "V2O3F3", "space_group": "P1", "property": "relaxed structure and formation energy", "method": {"name": "r²SCAN+U (U = 1 eV on V)", "program": "dft", "known_error": "On oxides and halides with a U in our tests, it missed measured formation enthalpies by 0.03 eV per atom and volumes by 1% on average. Its competing phases and elements may have used any of our builds. Put on one zero, their energies agreed within 0.13 meV per atom in nine of ten, but about one magnetic run in fifty ended in another state."}, "notes": ["A learned potential took the relaxation's first steps, and DFT finished it. No distortion of lower symmetry was looked for, except any that an order of spins or orbitals brings, so the crystal may be unstable against one.", "The hull is built from a list of measured and predicted phases of these elements, in the same method. Most of those were relaxed by a learned potential and then loosely by DFT, which in a few left the potential's cell as it was.", "The energies of the metals with a U, and of O₂, F₂ and Cl₂, each have a shift that is fitted to measured formation enthalpies.", "In our tests on fluorides of Cr and Co, the method favoured the metal's higher valence by about 0.2 eV per metal atom, which bears on the energy above the hull.", "A label such as V1 counts that element's sites, in the structure's order.", "The formation energy is relative to V's fitted energy, O₂'s fitted energy and F₂'s fitted energy.", "Another structure of this formula is level with the crystal within the error of learned potentials' estimate, and it wasn't calculated. The estimate rests on a structure that a learned potential relaxed, and DFT didn't.", "Its gap is called direct or indirect in the zone of the magnetic cell, which is twice as large as the crystal's primitive cell and folds its bands.", "In our tests on six oxides and oxyhalides of Ti or V with one d electron, the gap in r²SCAN with a U was 0.1 to 0.7 eV too narrow in three, but about 0.8 too wide in the three whose measured gaps are only 0.1 to 0.2 eV.", "r²SCAN+U can choose the wrong magnetic order, or give one to a crystal that really has none.", "A U can give moments to a compound with one d electron that really has none, as it does the metal SrVO₃, and VO₂, whose ions really pair."], "caution": "Some of these results are doubtful; see the notes after them.", "values": {"formation_energy_eV_per_atom": -2.668, "energy_above_hull_meV_per_atom": 8, "band_gap_eV": 1.48, "gap_is_direct": false, "least_direct_gap_eV": 1.49, "density_g_per_cm3": 3.48, "volume_Å3_per_atom": 12.36, "magnetic_order": "antiferromagnetic", "kind_of_order_is_decided_in_this_method": true, "net_moment_μB_per_formula_unit": 0.0, "dimensions_of_bonding": 3, "is_polar": true, "nearest_neighbours_Å": {"V–O": 1.6, "V–F": 1.84}, "neighbours": {"V1, V2 and V5": "3 O (2 at 1.62 to 1.65 and 1 at 2.15 to 2.16 Å) and 3 F at 1.84 to 2.13 Å [VO₃F₃ octahedron, uneven bonds, angles 76 to 104°]", "V3 and V6": "3 O (1 at 1.60 to 1.61 and 2 at 1.91 to 1.97 Å) and 3 F at 1.90 to 2.17 Å [VO₃F₃ octahedron, uneven bonds, angles 78 to 101°]", "V4": "3 O (1 at 1.65, 1 at 1.92 and 1 at 2.10 Å) and 3 F (1 at 1.88, 1 at 1.94 and 1 at 1.97 Å) [VO₃F₃ octahedron, uneven bonds, angles 83 to 99°]", "O1, O2, O3, O5, O6 and O8": "2 V (1 at 1.63 to 1.65 and 1 at 1.91 to 2.10 Å) (142 to 163° apart)", "O4, O7 and O9": "2 V (1 at 1.60 to 1.62 and 1 at 2.15 to 2.16 Å) (155 to 163° apart)", "F1, F2, F3, F4, F5 and F6": "2 V at 1.88 to 2.09 Å (140 to 152° apart)", "F7, F8 and F9": "2 V (1 at 1.84 to 1.86 and 1 at 2.12 to 2.17 Å) (146 to 152° apart)"}, "shortest_distances_of_other_pairs_Å": {"V–V": 3.43}, "lowest_mixture_of_other_formulas": [{"formula": "VOF2", "space_group": "Cc", "share_of_atoms": 0.5, "formation_energy_eV_per_atom": -2.88, "structure_is_from": "our own calculations"}, {"formula": "V2O3F4", "space_group": "C2/c", "share_of_atoms": 0.281, "formation_energy_eV_per_atom": -2.61, "structure_is_from": "our own calculations"}, {"formula": "V2O5", "space_group": "P4/n", "share_of_atoms": 0.219, "formation_energy_eV_per_atom": -2.296, "structure_is_from": "our own calculations"}], "energy_above_that_mixture_meV_per_atom": 8}, "structure": {"cell": {"a": 5.119, "b": 5.248, "c": 12.581, "alpha": 88.72, "beta": 90, "gamma": 61.38}, "sites": [["V", "1a", 0, 0, 0], ["V", "1a", 0.04, 0.9098, 0.4892], ["V", "1a", 0.3174, 0.3083, 0.6552], ["V", "1a", 0.3402, 0.3004, 0.1614], ["V", "1a", 0.641, 0.678, 0.8205], ["V", "1a", 0.7172, 0.5924, 0.3279], ["O", "1a", 0.0875, 0.439, 0.2547], ["O", "1a", 0.1673, 0.0968, 0.0905], ["O", "1a", 0.2781, 0.6387, 0.5655], ["O", "1a", 0.4175, 0.7632, 0.9202], ["O", "1a", 0.465, 0.9462, 0.7325], ["O", "1a", 0.657, 0.1439, 0.0402], ["O", "1a", 0.7862, 0.3059, 0.3977], ["O", "1a", 0.8512, 0.7709, 0.4291], ["O", "1a", 0.9949, 0.4732, 0.7076], ["F", "1a", 0.1211, 0.6199, 0.0575], ["F", "1a", 0.234, 0.1551, 0.5317], ["F", "1a", 0.3019, 0.8379, 0.3706], ["F", "1a", 0.5303, 0.4121, 0.7612], ["F", "1a", 0.5577, 0.5035, 0.201], ["F", "1a", 0.6203, 0.9645, 0.2356], ["F", "1a", 0.7651, 0.1098, 0.5915], ["F", "1a", 0.8975, 0.8073, 0.8717], ["F", "1a", 0.9504, 0.2814, 0.8982]], "relaxed_in": "r²SCAN+U (U = 1 eV on V)", "before_relaxation": {"source": "a calculated one from the Alexandria database", "space_group": "P1", "cell": {"a": 5.292, "b": 5.376, "c": 12.986, "alpha": 89.05, "beta": 89.39, "gamma": 60.66}, "sites": [["V", "1a", 0, 0, 0], ["V", "1a", 0.0174, 0.9268, 0.4873], ["V", "1a", 0.3033, 0.3218, 0.656], ["V", "1a", 0.3393, 0.3002, 0.1593], ["V", "1a", 0.6279, 0.6874, 0.818], ["V", "1a", 0.7125, 0.5967, 0.3267], ["O", "1a", 0.0706, 0.4443, 0.2484], ["O", "1a", 0.1729, 0.099, 0.0838], ["O", "1a", 0.2319, 0.6583, 0.5684], ["O", "1a", 0.3823, 0.7795, 0.9123], ["O", "1a", 0.4696, 0.9537, 0.731], ["O", "1a", 0.6646, 0.1368, 0.0505], ["O", "1a", 0.797, 0.3086, 0.3992], ["O", "1a", 0.8436, 0.7863, 0.4229], ["O", "1a", 0.99, 0.4769, 0.7186], ["F", "1a", 0.1364, 0.6193, 0.0567], ["F", "1a", 0.2027, 0.1657, 0.5402], ["F", "1a", 0.3055, 0.8367, 0.3798], ["F", "1a", 0.5223, 0.428, 0.7545], ["F", "1a", 0.5452, 0.4982, 0.2081], ["F", "1a", 0.5944, 0.9618, 0.2375], ["F", "1a", 0.7218, 0.134, 0.5842], ["F", "1a", 0.8676, 0.8107, 0.8799], ["F", "1a", 0.9125, 0.2887, 0.9009]]}}, "notes_on_the_results": {"notes": ["Through its 3 O and 3 F, each V shares corners with 6 V (V–O/F–V 140 to 163°).", "The V₂O₅ in the mixture lies 11 meV per atom below a measured form, which is in space group Pmmn (COD 2020756).", "Another structure of this formula, one from the Materials Project in space group P1 too, lies 3 meV per atom above the crystal, which counts as a tie, and has nearly the same volume.", "Occupations of the d shells' natural orbitals, out of 1 for each spin, with U = 1 eV on V: V1, majority 0.38, 0.36, 0.34, 0.29, 0.27 and minority 0.37, 0.32, 0.28 × 2, 0.22; V2, majority 0.39, 0.37, 0.34, 0.29, 0.27 and minority 0.36, 0.31, 0.28, 0.26, 0.22; V3, majority 0.92, 0.36, 0.30, 0.29, 0.22 and minority 0.31, 0.23, 0.22, 0.21, 0.09; V4, majority 0.94, 0.37, 0.32, 0.27, 0.22 and minority 0.29, 0.21, 0.20, 0.19, 0.09. Other sites are left out.", "The electrons with a U may settle in several states, and this is the lowest that a search found in this cell."]}, "run_times": {"relaxation_and_ground_state": ["The learned potential PET-OMat, first guess at the structure, which DFT may not use (24 atoms): 20 s on 4 vCPUs (AMD EPYC).", "r²SCAN+U single point, 47 runs (spin-polarised): from 10 s (24 atoms, 24 k-points, light settings) to 4.0 min (48 atoms, 96 k-points) on 16 vCPUs (Intel Xeon), summing to 29 min.", "r²SCAN+U single point (24 atoms, 24 k-points, light settings): 26 s on 4 vCPUs (Intel Xeon).", "r²SCAN+U search for the lowest filling of the orbitals (24 atoms, 12 k-points, spin-polarised, light settings): 68 s on 4 vCPUs (Intel Xeon).", "r²SCAN+U search for the lowest filling of the orbitals (48 atoms, 6 k-points, spin-polarised, light settings): 26 s on 16 vCPUs (Intel Xeon).", "r²SCAN+U relaxation, 5 runs: from 39 s (24 atoms, 40 k-points, 7 steps) to 1.8 min (48 atoms, 20 k-points, spin-polarised, 7 steps) on 16 vCPUs (Intel Xeon), summing to 6.1 min.", "r²SCAN+U single point with band energies, 3 runs (48 atoms, 96 k-points, spin-polarised): from 3.2 min (bands at 38 k-points) to 4.9 min (bands at 82 k-points) on 16 vCPUs (Intel Xeon), summing to 12 min.", "Together these used 13 vCPU-hours."]}}